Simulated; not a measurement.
{"formula": "Rb3BaZn2F9", "space_group": "P-3m1", "property": "relaxed structure and formation energy", "method": {"name": "r²SCAN", "program": "dft", "known_error": "On oxides and halides in our tests, it missed measured formation enthalpies by 0.07 eV per atom and volumes by 1% on average. Its competing phases and elements may have used any of our builds. Put on one zero, their energies agreed within 0.13 meV per atom in nine of ten, but about one magnetic run in fifty ended in another state."}, "notes": ["A learned potential took the relaxation's first steps, and DFT finished it. No distortion of lower symmetry was looked for, except any that an order of spins or orbitals brings, so the crystal may be unstable against one.", "The hull is built from a list of measured and predicted phases of these elements, in the same method. Most of those were relaxed by a learned potential and then loosely by DFT, which in a few left the potential's cell as it was.", "A label such as Rb1 counts that element's sites, in the structure's order.", "The formation energy is relative to bcc Rb, bcc Ba, hcp Zn and F₂ molecules.", "Our list of phases has no other structure of this formula, so none was compared.", "The gap of a halide in r²SCAN is typically 25 to 35% too narrow, by our tests."], "structure": {"cell": {"a": 6.026, "c": 8.152}, "sites": [["Rb", "1a", 0, 0, 0], ["Rb", "2d", "1/3", "2/3", 0.2732], ["Ba", "1b", 0, 0, 0.5], ["Zn", "2d", "1/3", "2/3", 0.8532], ["F", "3e", 0.5, 0, 0], ["F", "6i", 0.1768, 0.8232, 0.7119]], "relaxed_in": "r²SCAN", "before_relaxation": {"source": "a calculated one from the Alexandria database", "space_group": "P-3m1", "cell": {"a": 6.165, "c": 8.246}, "sites": [["Rb", "1a", 0, 0, 0], ["Rb", "2d", "1/3", "2/3", 0.2721], ["Ba", "1b", 0, 0, 0.5], ["Zn", "2d", "1/3", "2/3", 0.8498], ["F", "3e", 0.5, 0, 0], ["F", "6i", 0.1771, 0.8229, 0.7088]]}}, "values": {"formation_energy_eV_per_atom": -3.048, "energy_above_hull_meV_per_atom": 60, "cohesive_energy_eV_per_atom": 4.06, "band_gap_eV": 5.14, "gap_is_direct": false, "least_direct_gap_eV": 5.22, "density_g_per_cm3": 4.5, "volume_Å3_per_atom": 17.09, "magnetic_order": "none", "dimensions_of_bonding": 3, "is_polar": false, "nearest_neighbours_Å": {"Zn–F": 2.0, "Ba–F": 2.53, "Rb–F": 2.83}, "neighbours": {"Rb1": "12 F (6 at 2.99 and 6 at 3.01 Å) [RbF₁₂ cuboctahedron]", "Rb2": "9 F (3 at 2.83 and 6 at 3.02 Å)", "Ba": "6 F at 2.53 Å [BaF₆ octahedron, angles 78 to 102°]", "Zn": "6 F (3 at 2.00 and 3 at 2.11 Å) [ZnF₆ octahedron]", "F1": "2 Zn at 2.11 Å (180° apart) and 4 Rb (2 at 2.83 and 2 at 3.01 Å)", "F2": "1 Zn at 2.00 Å, 1 Ba at 2.53 Å and 3 Rb (1 at 2.99 and 2 at 3.02 Å)"}, "shortest_distances_of_other_pairs_Å": {"Rb–Zn": 3.42, "Rb–Ba": 3.94}, "lowest_mixture_of_other_formulas": [{"formula": "Rb3Zn2F7", "space_group": "I4/mmm", "share_of_atoms": 0.8, "formation_energy_eV_per_atom": -2.84, "structure_is_by_analogy": true}, {"formula": "BaF2", "space_group": "Fm-3m", "share_of_atoms": 0.2, "formation_energy_eV_per_atom": -4.183, "structure_is_from": "the Materials Project"}], "energy_above_that_mixture_meV_per_atom": 60}, "notes_on_the_results": {"notes": ["Through its 6 F, Ba shares corners with 6 Zn. Through its 6 F, Zn shares corners with 3 Ba and 3 Zn (Zn–F–Zn 180°). That count leaves out Rb.", "No moments survive from a start with parallel spins.", "The band gap is indirect, from K to Γ. The least direct gap lies at Γ."]}, "run_times": {"relaxation_and_ground_state": ["The learned potential PET-MAD, first guess at the structure, which DFT may not use (15 atoms): 12 s on 4 vCPUs (AMD EPYC).", "r²SCAN single point, 2 runs (15 atoms): 13 s (36 k-points, spin-polarised) and 15 s (144 k-points) on 4 vCPUs (Intel Xeon).", "r²SCAN relaxation (15 atoms, 36 k-points, 4 steps): 16 s on 4 vCPUs (Intel Xeon).", "r²SCAN single point with band energies, 2 runs (15 atoms, 36 k-points): 9 s (bands at 8 k-points) and 31 s (bands at 47 k-points) on 4 vCPUs (Intel Xeon).", "Together these used 6.4 vCPU-minutes."]}}